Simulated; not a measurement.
{"formula": "Nb2CrFe", "space_group": "Fm-3m", "property": "magnetic ground state among collinear orders", "method": {"name": "r²SCAN", "program": "dft", "known_error": "On metals of V to Ni other than oxides and halides in our tests, it told rightly whether a magnet has a net moment or is an antiferromagnet in 82 of 96, made strong magnets' net moments 14% too large on average, and gave moments to 13 of 22 that have no magnetic order. Its competing phases and elements may have used any of our builds. Put on one zero, their energies agreed within 0.13 meV per atom in nine of ten, but about one magnetic run in fifty ended in another state."}, "notes": ["The moments are spins alone, and a site's is that within a sphere whose radius is about 0.4 of its atom's shortest bond.", "r²SCAN puts the magnetic metals Cr, Fe and Co too low in energy beside many of their compounds, so one that has been made can seem unstable, most of all where that element is among its competing phases.", "Plain r²SCAN's moments in the antiferromagnetic metals that we tested were about right where the measured ones are large, but 1 to 2 μB too high where those are about 2 μB or less. Plain r²SCAN also gives moments, small or large, to many metals that have no magnetic order."], "caution": "Some of these results are doubtful; see the notes after them.", "values": {"magnetic_order": "antiferromagnetic", "kind_of_order_is_decided_in_this_method": true, "net_moment_μB_per_formula_unit": 0.0, "site_moments_μB": {"Cr": [0.3, -0.3], "Fe": [1.37, -1.37]}, "list_of_orders": [{"order": "the ground state's order (spins opposed in 2/3 of the Fe–Fe pairs at 4.37 Å and none at 6.18 Å)", "energy_meV_per_magnetic_atom": -34}, {"order": "spins opposed in 2/3 of the Fe–Fe pairs at 4.37 Å and 1/3 at 6.18 Å", "energy_meV_per_magnetic_atom": -1.2}, {"order": "parallel spins (2.0 μB on Fe)", "energy_meV_per_magnetic_atom": 0}, {"order": "no moments", "energy_meV_per_magnetic_atom": 60}]}, "structure": {"cell": {"a": 6.141}, "sites": [["Nb", "8c", 0.25, 0.25, 0.25], ["Cr", "4a", 0, 0, 0], ["Fe", "4b", 0.5, 0.5, 0.5]], "relaxed_in": "r²SCAN", "starting_structure": "a calculated one from the Alexandria database"}, "ground_state": {"method": "r²SCAN", "program": "dft", "energy_above_hull_meV_per_atom": 132}, "notes_on_the_results": {"notes": ["By their coarse meshes of k-points, the list's energies can be several meV off.", "Spins are opposed in 2/3 of the Fe–Fe pairs at 4.34 Å and in none at 6.14 Å. The spins form alternating (100) layers, 3.1 Å apart.", "This is the lowest state found from 14 collinear starts. The list's distances and energies, per Fe, are from rougher runs with fewer k-points, on the structure relaxed from parallel spins. With the two compared states relaxed and with the full k-points, this state lies 48 meV per Fe below parallel spins. The list leaves out further states, from +62 up."]}}